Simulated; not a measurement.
{"formula": "MnTeO4", "space_group": "P2_1/c", "property": "magnetocrystalline anisotropy and orbital moments", "method": {"name": "r²SCAN with spin–orbit coupling, in the projected form, by second variation, without the spins' canting", "program": "dft", "known_error": "On insulators with first-row d³ or high-spin d⁵ ions in our tests, it missed the measured anisotropy by up to 0.35 meV per magnetic atom. On eight of those in the DFT code, second variation missed by up to 0.13 meV, which was half of that crystal's measured value, and gave the wrong sign for one with a tiny anisotropy. r²SCAN has no unique form for spins that can tilt. On 60 random magnets with small cells, in the DFT code but with older PAW data and coarser k-meshes, the spin–orbit part in its multicollinear form, which we trust less, differed from the projected form's by a median of 21%, and had the other sign for 6."}, "notes": ["In the calculated order, spins are opposed in all of the Mn–Mn pairs at 3.67 Å and in none at 4.77 Å. The real crystal's pattern can be another.", "Spin–orbit coupling is added to the collinear state by second variation. In r²SCAN the spin moments within atomic spheres are Mn ±4.16 μB. This calculation leaves out the U, so its moments and gap differ from the ground state's. Without spin–orbit coupling, and on a rough k-mesh, the gap is about 0.4 eV.", "The anisotropy is for 0 K, and includes the dipolar energy.", "The remaining notes are on the crystal's structure and ground state.", "In our tests on oxides of divalent Mn or Ni, the gap in r²SCAN with a U was mostly too narrow, by up to 1.8 eV.", "r²SCAN+U can choose the wrong magnetic order, or give one to a crystal that really has none."], "caution": "Some of these results are doubtful; see the notes after them.", "values": {"anisotropy_constant_MJ_per_m3": 0.39, "anisotropy_energy_meV_per_magnetic_atom": 0.17, "easy_axis": "[1 0 0.60]", "hard_axis": "[−0.28 0 1]", "direction_is_clear_of_the_known_error": false}, "structure": {"cell": {"a": 5.724, "b": 4.765, "c": 5.584, "beta": 110.88}, "sites": [["Mn", "2a", 0, 0, 0], ["Te", "2d", 0.5, 0, 0.5], ["O", "4e", 0.1863, 0.1706, 0.3762], ["O", "4e", 0.3619, 0.7283, 0.6836]], "relaxed_in": "r²SCAN+U (U = 1.7 eV on Mn)", "starting_structure": "a calculated one from the Alexandria database"}, "ground_state": {"method": "r²SCAN+U", "program": "dft", "energy_above_hull_meV_per_atom": 26, "magnetic_order": "antiferromagnetic"}, "notes_on_the_results": {"notes": ["The easiest direction comes out as [1 0 0.60]. Spins along b cost 0.173 meV per magnetic atom more, and along [−0.28 0 1], the hardest, 0.213. The barrier between the first two is K = 0.390 MJ/m³. In our tests on insulators semilocal functionals have missed by as much as this K, so which direction is easiest is in some doubt.", "In meV per magnetic atom, the energy along b less that along [1 0 0.60] is made of +0.144 from spin–orbit coupling in second variation and +0.029 from the dipolar fields between the atoms (without a sample's shape). Half the change in each element's spin–orbit energy is Mn +0.078, Te +0.060, O +0.008. That splits what two elements cause together equally between them, and would add up to the first part if second order were exact.", "Orbital moments projected on orthogonalised (Löwdin) atomic orbitals are all under 0.002 μB.", "The dipolar part is summed over the spin density of the run without spin–orbit coupling. It leaves out each atom's field on itself, taking an atom to be all the points that lie nearest to it. With touching spheres as the atoms, it would be +0.023 meV per magnetic atom, in place of +0.029.", "In its projected form, r²SCAN sees the spin density only along the direction that is being tested, so a tilt of the spins away from that direction has no exchange field. Symmetry lets the spins cant when they lie along some of these directions. The projected form leaves out the energy of that canting, which can exceed the whole anisotropy, and reverse its sign. Second variation in the multicollinear form, which includes canting but can also give an ion a false anisotropy, above all one of spin ½, would make the whole energy along b less that along [1 0 0.60] +0.202 meV per magnetic atom, in place of +0.173.", "The finest k-mesh has 512 points, with a smearing of 0.05 eV. The directions are compared by their free energies at that smearing. The PAW data and the cutoff, of 594 eV, are the defaults of the DFT code.", "The remaining notes are on the crystal's structure and ground state.", "Learned potentials relaxed some other structures of this formula and put them higher, and DFT didn't calculate them, so one may still be lower."]}, "run_times": {"this_property": ["r²SCAN single point (24 atoms, 64 k-points, spin-polarised): 49 s on 8 vCPUs (Intel Xeon).", "NumPy and SciPy, dipolar sum over the spin density: 28 s on 8 vCPUs (Intel Xeon).", "r²SCAN single point with force-theorem magnetic anisotropy, continued from the converged state, 3 runs (24 atoms, 64 k-points, spin-polarised): from 3.0 min to 12 min (512-point k-mesh for the non-self-consistent bands) on 8 vCPUs (Intel Xeon), summing to 24 min.", "Together these used 3.4 vCPU-hours."]}}